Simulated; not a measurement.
{"formula": "Tl2ZnV3F12", "space_group": "C2/m", "property": "Bader charges", "method": {"name": "r²SCAN+U (U = 1 eV on V), with Bader's analysis of the density", "program": "our DFT code", "known_error": "In our tests on over 100 crystals, our DFT code's and VASP's mean charges of an element differed by 0.01 e in the median, and by about 0.3 e at most, in perchlorates, where our DFT code's match a calculation with all the electrons."}, "notes": ["Sites are numbered by element in the order of the structure's list, and are given only where an element's atoms differ by 0.05 e or more.", "A Bader charge is not an oxidation state: in a salt it's usually smaller, and in an alloy it also counts how the atoms share the space.", "Our own script averages the atoms' charges, and gives any maximum of the density on a bond between two like atoms of a non-metal or metalloid to those atoms.", "Electrons between the atoms, as in an electride, count as an atom's unless the density has a maximum there.", "The values leave out spin–orbit coupling.", "The remaining notes are on the crystal's structure and ground state.", "r²SCAN+U can choose the wrong magnetic order, or give one to a crystal that really has none.", "With a U, an order of the d orbitals can distort a crystal far more than it really does."], "caution": "The crystal's structure or ground state is in some doubt; see the notes after the results.", "values": {"mean_charges_e": {"Tl": 0.91, "Zn": 1.54, "V": 1.98, "F": -0.77}, "charges_of_unlike_sites_e": {"V1": 2.12, "V2": 1.91}, "mean_basin_volumes_Å3": {"Tl": 34.9, "Zn": 8.4, "V": 8.4, "F": 14.7}}, "structure": {"cell": {"a": 12.769, "b": 7.335, "c": 7.408, "beta": 124.96}, "sites": [["Tl", "4i", 0.3469, 0, 0.6723], ["Zn", "2a", 0, 0, 0], ["V", "2c", 0, 0, 0.5], ["V", "4e", 0.25, 0.25, 0], ["F", "4i", 0.0676, 0, 0.3267], ["F", "4i", 0.3183, 0, 0.0581], ["F", "8j", 0.1254, 0.188, 0.6811], ["F", "8j", 0.1275, 0.1986, 0.0802]], "relaxed_in": "r²SCAN+U (U = 1 eV on V)", "starting_structure": "a calculated one from the Alexandria database"}, "ground_state": {"method": "r²SCAN+U", "program": "our DFT code", "energy_above_hull_meV_per_atom": 11, "magnetic_order": "ferromagnetic", "kind_of_order_is_decided_in_this_method": false}, "notes_on_the_results": {"notes": ["The remaining notes are on the crystal's structure and ground state.", "The crystal's relaxation began in space group R-3m with 18 atoms in the primitive cell, and didn't keep that symmetry.", "The magnetic order is undecided, since an order that lay near or below parallel spins in rougher runs has no final run on this structure.", "The crystal comes out as a metal with its U, which suits insulators: a U favours moments, and an order of charges or orbitals that would open a gap can be missed."]}, "run_times": {"this_property": ["Our DFT code, r²SCAN+U single point with Bader charges (18 atoms, 400 k-points, spin-polarised): 2.9 min on 16 vCPUs (Intel Xeon)."]}}